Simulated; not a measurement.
{"film": "amorphous InGaZnO₄ of low density (4.75 g/cm³)", "defect": "one H in an oxygen vacancy", "method": "Plane-wave PAW DFT in VASP 6.6.1, with the potentials In_d, Ga_d_GW, Zn, O and H, at 450 eV, in a periodic amorphous cell of about 72 metal atoms, made self-consistent at the one k-point (¼, ¼, ¼). Each run begins with a rough one in PBEsol, which in a charged cell gives a BRMIX warning, as it starts from neutral atoms. Every run is a single point at a structure that r²SCAN relaxed in our DFT code, in a cell that a learned potential had quenched. A defect's structure is a minimum from a search about one site. It needn't be the lowest there, nor its charge the stable one. The cell has one defect for about 100 O, and a uniform background cancels any charge. Its O are matched to the perfect film's by the least movement, which also names any vacant site, and a distance from the defect is from the nearest of that site and its H. r²SCAN and LAK are meta-GGAs, and HSE06 is a screened hybrid. A quadrupole coupling, as NMR sees it, is C_Q = eQV_zz/h, where V_zz is the largest principal value in size of the electric field gradient at the nucleus, with the atoms at rest and no spin. η is that tensor's asymmetry, from 0 to 1, and near 1 the sign of C_Q means little. Q is 2.85783 for ²H, −25.58 for ¹⁷O, 772 for ¹¹⁵In, 107 for ⁷¹Ga and 122 for ⁶⁷Zn, in mb (Pyykkö, Mol. Phys. 116, 1328, 2018), the last good to 8%. The cores are frozen, so their polarisation is left out. The atoms described are any H, any hydroxyl's O, the nearest metal to any H on metal and, where electrons are trapped, the nearby metal or pair of metals whose spheres gain most s electrons in r²SCAN. Beside an H, those must also match the metals that hold the electrons in our DFT code. If that leaves no O or no metal, the most changed one is added, which is that within 4 Å whose 1s level the defect moves most, up or down. In, Ga and Zn count as bonded to O within 2.65, 2.35 and 2.5 Å, and to H within 2.45, 2.2 and 2.25, and H to O within 1.3.", "film's_making": "The film is modelled by 8 cubic, periodic and stoichiometric cells of 168 atoms, with no surface and no hydrogen of their own. A learned potential cooled each from a melt, at 10 K/ps from 1,900 to 700 K, in a swollen box that it then released, which left it less dense, with wider voids. r²SCAN relaxed the cells to zero pressure, though a cube keeps a shear stress of about 1 GPa, and aged them: it put a vacancy (neutral, and +2) or a proton at each O, or a hydride beside each metal atom, relaxed, undid that and relaxed again, and kept any form that was over 0.04 eV lower with no O–O or metal–metal bond. A wider search can still find lower ones. A sputtered or ALD film isn't made so, and its structure may differ.", "known_errors": "Against PySCF's r²SCAN with all electrons in 11 small molecules, the gradients at In, Ga and Zn were on average 10 to 12% too small with the usual potentials, and 2 to 4% with semicore ones, which free the next s and p shells. With either they were about 4% too small at O, and 3% too large at H. In four cells of amorphous InGaZnO₄, semicore potentials raised In's by 10%, Ga's by 9% and Zn's by 4%. No value here is corrected for that. In five defects' cells with the usual potentials, a cutoff of 600 eV or four k-points moved an element's in r²SCAN by under 1% on average. No larger cell was tried, and no second code has repeated a film.", "lab_check": "Against seven measured couplings of Zn, Ga and O in crystalline oxides and hydroxides, r²SCAN's median miss was 20%, which misses our bar of 15%, LAK's 20% and HSE06's 18%. r²SCAN's were 20 to 26% too small at three Ga, 43% at the one Zn, and up to 17% too large at three O. With semicore potentials, which we tried afterwards, its median miss was 18%. We found none at In or H, or in a film.", "series": "Quadrupole couplings: single H atoms in oxygen vacancies in amorphous InGaZnO₄ of low density (4.75 g/cm³)", "cell": {"name": "cell 7, site 148", "atoms_with_no_defect": "In24 Ga24 Zn24 O96", "side_Å": 13.74, "film's_density_g/cm³": 4.75}, "charge": "−1", "hydrogen_is": "H on metal", "metals_about_the_vacant_site_in_the_perfect_film": "InGaZn", "atoms_within_4_Å_of_the_defect_or_described_below,_by_their_numbers_in_this_cell,_xyz_in_Å": "the vacant site: 0.84 -0.28 -0.71; H 167: 0.00 0.00 0.00; Ga 44: -1.08 -0.85 -0.67; In 17: 2.20 0.24 -2.02; Zn 52: 2.41 -0.64 0.46; O 123: -2.74 -0.29 -0.11; O 78: 1.34 -2.10 1.39; O 162: -0.88 -2.71 -0.23; O 86: -0.08 -0.15 2.99; O 125: -1.58 -0.62 -2.47; Ga 24: 0.93 -3.21 -0.08; Zn 48: -0.46 -1.91 2.35; O 91: 1.91 -3.09 -1.60; O 102: 2.63 0.73 1.82; O 164: 3.47 1.73 -1.20; O 136: 0.75 -1.10 -4.00; O 151: 4.06 -1.57 0.15; O 153: 1.91 1.32 -3.82; O 117: 3.68 -1.14 -2.93; Ga 31: 1.68 0.31 3.31; In 23: 2.17 -2.53 -3.63", "about_this_form": ["A wider search in r²SCAN has since found a lower form at this site and charge.", "In r²SCAN this form's highest filled level lies over the conduction edge or within 0.3 eV of it, so in a larger cell the band may take its electrons.", "Its H is bonded as at charge +1, and metals nearby trap the two further electrons. Except in Ga-rich films with no In, such forms nearly always lie over their site's form at +1 in HSE06, even with the Fermi level at the conduction edge."], "nuclei": [{"nucleus": "²H of atom 167", "is": "an H on metal", "neighbours_(and_how_many_O_each_metal_has)": "Ga at 1.53 Å (3 O); nearest O at 2.75 and 2.85 Å", "C_Q_MHz": {"r²SCAN": 0.084, "LAK": 0.087, "HSE06": 0.084}, "η": {"r²SCAN": 0.05, "LAK": 0.06, "HSE06": 0.06}}, {"nucleus": "¹⁷O of atom 164", "is": "the most changed O within 4 Å", "neighbours_(and_how_many_O_each_metal_has)": "Ga at 1.82 Å (4 O), In at 2.09 Å (4 O), In at 2.13 Å (3 O)", "from_the_defect_Å": 3.35, "in_the_perfect_film": "Ga at 1.86 Å (4 O), In at 2.11 Å (5 O), In at 2.14 Å (4 O)", "moved_from_there_Å": 0.32, "in_the_perfect_film_in_r²SCAN": {"C_Q_MHz": 4.59, "η": 0.45}, "C_Q_MHz": {"r²SCAN": 4.11, "LAK": 3.78, "HSE06": 4.35}, "η": {"r²SCAN": 0.4, "LAK": 0.47, "HSE06": 0.36}}, {"nucleus": "⁷¹Ga of atom 44", "is": "the nearest metal to an H on metal", "neighbours": "O at 1.84, 1.88 and 1.92 Å; H at 1.53 Å; nearest metal In at 2.99 Å", "from_the_defect_Å": 1.53, "in_the_perfect_film": "O at 1.83, 1.84, 1.87 and 1.90 Å; nearest metal In at 3.02 Å", "moved_from_there_Å": 0.27, "in_the_perfect_film_in_r²SCAN": {"C_Q_MHz": -18.2, "η": 0.89}, "C_Q_MHz": {"r²SCAN": -30.3, "LAK": -30.2, "HSE06": -31.3}, "η": {"r²SCAN": 0.26, "LAK": 0.26, "HSE06": 0.26}}, {"nucleus": "¹¹⁵In of atom 17", "is": "a metal with a share of the trapped electrons", "neighbours": "O at 2.13, 2.13 and 2.22 Å; nearest metal Zn at 2.64 Å", "from_the_defect_Å": 1.95, "in_the_perfect_film": "O at 2.05, 2.06, 2.10, 2.11 and 2.39 Å; nearest metal Zn at 3.03 Å", "moved_from_there_Å": 0.28, "s_electrons_gained_in_r²SCAN": 0.25, "in_the_perfect_film_in_r²SCAN": {"C_Q_MHz": -162, "η": 0.29}, "C_Q_MHz": {"r²SCAN": -289, "LAK": -299, "HSE06": -318}, "η": {"r²SCAN": 0.42, "LAK": 0.38, "HSE06": 0.38}}, {"nucleus": "⁶⁷Zn of atom 52", "is": "a metal with a share of the trapped electrons", "neighbours": "O at 1.93, 1.94 and 2.03 Å; nearest metal In at 2.64 Å", "from_the_defect_Å": 1.99, "in_the_perfect_film": "O at 1.91, 1.92, 2.00 and 2.01 Å; nearest metal Ga at 2.98 Å", "moved_from_there_Å": 0.2, "s_electrons_gained_in_r²SCAN": 0.05, "in_the_perfect_film_in_r²SCAN": {"C_Q_MHz": 15.7, "η": 0.22}, "C_Q_MHz": {"r²SCAN": -12.3, "LAK": -12.2, "HSE06": -12.1}, "η": {"r²SCAN": 0.33, "LAK": 0.3, "HSE06": 0.1}}], "other_atoms_within_4_Å": {"columns": "the atom (and its neighbours), its distance from the defect in Å, C_Q in MHz in the perfect film in r²SCAN, the same here in r²SCAN, LAK and HSE06, and η here in r²SCAN", "rows": ["O 123 (In2Ga) 2.76 4.88 4.68 4.31 4.88 0.42", "O 78 (Ga2Zn2) 2.82 -2.97 -2.83 -2.74 -2.94 0.87", "O 162 (Ga2Zn) 2.86 4.76 4.76 4.45 4.88 0.10", "O 86 (Ga2Zn) 2.99 4.80 5.04 4.61 5.24 0.33", "O 125 (InGa2) 2.99 4.77 5.03 4.60 5.22 0.74", "Ga 24 (4 O) 3.00 13.0 -13.7 -13.7 -14.5 0.63", "Zn 48 (4 O) 3.06 30.7 28.7 29.4 29.1 0.39", "O 91 (In2Ga) 3.14 -5.32 -5.32 -4.96 -5.60 0.86", "O 102 (GaZn2) 3.26 5.59 5.58 5.18 5.77 0.20", "O 136 (InGa2, was In2Ga2) 3.39 3.58 4.73 4.46 5.01 0.12", "O 151 (InZn2) 3.57 5.52 5.63 5.22 5.84 0.36", "O 153 (In2Ga) 3.66 5.59 5.62 5.05 5.89 0.25", "O 117 (In3Zn) 3.71 2.61 -2.49 -2.29 -2.64 0.61", "Ga 31 (4 O) 3.72 -12.4 -13.8 -13.7 -14.3 0.35", "In 23 (5 O) 3.92 363 307 302 322 0.18"]}, "run_times": ["r²SCAN ground state, with core levels and field gradients, in VASP, 2 runs (168 atoms): 931 to 1,200 s each on 16 vCPUs (AMD EPYC, Intel Xeon).", "LAK ground state, with core levels and field gradients, in VASP (168 atoms): 1,408 s on 16 vCPUs (AMD EPYC).", "HSE06 ground state, with core levels and field gradients, in VASP (168 atoms): 3,082 s on 16 vCPUs (Intel Xeon)."]}